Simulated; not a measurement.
{"series": "RuCl(CO)*, on the clean faces of conductors", "what_changes": "the face", "about": "These values are gathered from the members' own records, and the series may have further members that aren't given here. A pair of members is compared in the methods that have both. The methods disagree on it if two put it in opposite orders, each by more than any stated margin, and it's otherwise too close to tell if one is within that margin. Signs are counted likewise. A percentage is null where the mean size is within the margin. Agreement between methods doesn't show that they're right.", "quantities": [{"quantity": "the energy of Ru(solid) + CH4(g) + H2O(g) + HCl(g) → RuCl(CO)* + 3.5 H2(g), in eV", "methods_and_checks": ["Plane-wave PAW DFT. rev-vdW-DF2 made the structures and vibrations, from starts that learned potentials proposed, and r²SCAN+rVV10, optB88-vdW and RPBE are single points on those structures. optB88-vdW is close kin to rev-vdW-DF2, so their agreement shows little, and RPBE has no dispersion, so it binds large fragments too weakly. A star marks what is adsorbed. Each fragment is alone in its cell on a clean face, where a film that grows is crowded and rough. Energies are electronic, with no zero-point energy unless they say so. Against 9 binding energies of H, O and small molecules on Ru, Rh and Ir, derived from measurements, the mean absolute error was 0.33 eV (29% of the mean size) in rev-vdW-DF2, 0.49 (43%) in r²SCAN+rVV10, 0.33 (29%) in optB88-vdW and 0.29 (25%) in RPBE. In rev-vdW-DF2, all of them were too strong. RPBE's error is mostly that of NH₃ and two alkanes, which it binds too weakly or not at all. In rev-vdW-DF2, 7 differences between them of over 0.2 eV (0.61 on average) were 25% off, and 100% had the right sign. So rev-vdW-DF2 missed our pass mark (0.2 eV and 25%, with differences under 50% off and 85% right in sign). Trends between faces are barely tested. No measured case had a halogen, a precursor or a large ligand, or was on Mo or a compound. In all 26 whole reactions that were checked against tabulated enthalpies (of metal halides, carbonyls and RuO₄), all four methods put the way from the gaseous precursor to the film too far uphill, by a mean 1.6 to 1.9 eV a molecule (47% to 57% of the mean size). Their spread doesn't show this error, and how it's shared among the steps is unknown."], "members": [{"member": "CsCl-type RuSi(110)", "rev-vdW-DF2": 1.01, "r²SCAN+rVV10": 1.03, "optB88-vdW": 0.82, "RPBE": 1.59}, {"member": "Ru(0001)", "rev-vdW-DF2": 0.39, "r²SCAN+rVV10": 0.39, "optB88-vdW": 0.21, "RPBE": 1.13}, {"member": "RuAl(100)", "rev-vdW-DF2": 0.2, "r²SCAN+rVV10": 0.53, "optB88-vdW": -0.08, "RPBE": 0.45}, {"member": "RuAl(110)", "rev-vdW-DF2": 0.63, "r²SCAN+rVV10": 0.62, "optB88-vdW": 0.5, "RPBE": 1.37}], "agreement": {"margin": 0.05, "all methods but RPBE": {"on_each_member's_sign": {"agree": 3, "disagree": 1}, "on_each_pair's_order": {"agree": 5, "disagree": 1}}, "all methods": {"on_each_member's_sign": {"agree": 3, "disagree": 1}, "on_each_pair's_order": {"agree": 5, "disagree": 1}}, "r²SCAN+rVV10 against rev-vdW-DF2": {"on_each_member's_sign": {"agree": 4, "disagree": 0}, "on_each_pair's_order": {"agree": 5, "disagree": 1}, "mean_difference": 0.085, "mean_absolute_difference_as_percent_of_the_mean_size": 16.1, "mean_absolute_difference_in_changes_between_members_as_percent_of_their_mean_size": 39.0}, "optB88-vdW against rev-vdW-DF2": {"on_each_member's_sign": {"agree": 3, "disagree": 1}, "on_each_pair's_order": {"agree": 6, "disagree": 0}, "mean_difference": -0.195, "mean_absolute_difference_as_percent_of_the_mean_size": 35.0, "mean_absolute_difference_in_changes_between_members_as_percent_of_their_mean_size": 17.2}, "RPBE against rev-vdW-DF2": {"on_each_member's_sign": {"agree": 4, "disagree": 0}, "on_each_pair's_order": {"agree": 6, "disagree": 0}, "mean_difference": 0.578, "mean_absolute_difference_as_percent_of_the_mean_size": 103.6, "mean_absolute_difference_in_changes_between_members_as_percent_of_their_mean_size": 61.0}}}]}